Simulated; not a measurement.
{"material": "amorphous SiO₂/largely crystalline HfO₂ with an oxide layer of 75% Ho and 25% Ce", "family": "dipole layers between amorphous silica and largely crystalline hafnia", "design": {"dopant": "Ho", "codopant": "Ce", "share": 25}, "added_cations_1e14_per_cm2": {"Ce": 1.81, "Ho": 5.44}, "method": "Learned potentials made this structure. NEP89 quenched the two films, and PET-MAD relaxed them, and then, with every mass set to 25 u, melted the middle of the stack at 5000 K, held it at 3200 K for 4.5 ps, cooled it to 1400 K in 9 ps and then to 100 K, and relaxed it. r²SCAN in our DFT code at 500 eV (PAW, Γ point, dipole correction) then relaxed it for up to 12 steps, towards 0.12 eV/Å. Atoms tagged 0 stayed where the potentials put them, and those tagged 2 moved as one body. The undoped stacks' and crystalline oxides' values were calculated beforehand in our DFT code, with the same PAW files. A threshold shift is the vacuum step of a blank, which is the same stack with a layer of HfO₂, less this stack's. The learned potential is poor for open 4f shells, so it melted Y in place of Ho, and only the DFT relaxation tells the two apart. There Ho is trivalent, with its 4f electrons held in the core, so their levels are left out of the gap.", "check_against_measurements": "This method missed its check: for six elements, differences between mean shifts were 0.32 V off, where 0.25 was allowed and predicting no change gives 0.44. That supports a large change's direction, and not its size. The other quantities are unchecked. No measured shift was compared for Ce. No measured shift was compared for Ho.", "limits": "There is no silicon channel, gate metal or fixed charge, and the layer was put at the interface by hand. The potentials have no explicit long-range electrostatics. PET-MAD's energies favour large dipoles more than r²SCAN's do, so it probably exaggerates differences between layers. The slab's free faces can set its gap. The melt's height is fixed by an assumed volume for each oxide, which the added thickness mostly repeats.", "note": "This is one small glass. Its step scatters from glass to glass by 0.6 to 1.2 V, depending on the layer, so only the mean of many is a prediction. A state's shares are as our DFT code divides it among the atoms, and another division would give other shares.", "caution": "Some of these results are doubtful; see the notes after them.", "zero_of_the_shifts": "The blank only adds HfO₂ to HfO₂, which should shift nothing, yet its vacuum step lies 0.26 ± 0.05 V from that of the stack with no layer, for an unknown cause. So the zero of these shifts is unsure by about that much, and those from the blank were mostly more negative than the measured ones.", "threshold_shift_of_all_cells_V": {"mean": -0.411, "standard_error": 0.067, "cells": 126, "mean_from_the_stack_with_no_layer": -0.133}, "r2SCAN": {"vacuum_step_hafnia_less_silica_eV": 0.209, "slab_gap_eV": 1.169, "highest_filled_state_shares": {"O": 0.93, "Si": 0.0, "Hf": 0.07, "Ho": 0.0, "Ce": 0.0}, "lowest_empty_state_shares": {"O": 0.04, "Si": 0.0, "Hf": 0.0, "Ho": 0.0, "Ce": 0.96}, "threshold_shift_V": -0.663, "largest_force_left_eV_per_angstrom": 0.065, "dopants": {"Ce": {"effective_coordination_number": 5.18, "oxygen_bond_angstrom": 2.228, "share_of_its_oxygens_on_Si": 0.08, "share_of_its_oxygens_on_Hf": 1.0}, "Ho": {"effective_coordination_number": 5.35, "oxygen_bond_angstrom": 2.24, "share_of_its_oxygens_on_Si": 0.44, "share_of_its_oxygens_on_Hf": 0.64}}, "Si_O_Si_bridges": 41, "oxygens_on_one_Si": 14, "O_O_bonds": 0}, "structure_from_the_learned_potentials": {"cell_angstrom": [10.5, 10.5, 30.0], "elements": "O O Si Si Si O O O Si O O Si O O Si O Si O Si Si O O O O O Si O Si O O O O Si O Si Si O O Si O O O O Si O O O O O O Si O O Si O O O O O O Si O Si O Si Si O O O Si Si O O O O O O O Hf O O Hf O Hf O Hf Hf O Hf O Hf Hf O O Hf O O O Hf O O O O O O Hf O O Hf O O Hf O O Hf O Hf O Hf O Hf Hf Hf O Hf O Hf O O O Hf O O O O O O O O O Hf O O Hf O Ho O O Ho Ce Ho O O O Ho O Ho O O O O O O Ho Ce", "tags": "111000111001100110111010000111100000001000100111101011110011111010111000221111211121221112211211222122211221112111112111122122111212121122111112111111111111111111111", "positions_angstrom": [[5.025, 8.699, 10.564], [0.206, 0.9, 10.126], [0.92, 6.524, 11.476], [5.177, 0.056, 7.202], [10.236, 8.836, 7.587], [8.065, 0.122, 8.901], [5.864, 1.416, 15.491], [0.977, 9.197, 15.409], [5.575, 2.235, 11.664], [1.141, 4.42, 7.981], [4.697, 5.555, 6.021], [9.419, 2.296, 14.626], [7.189, 2.089, 11.902], [2.021, 5.082, 5.616], [1.091, 3.98, 6.415], [2.191, 7.361, 12.115], [3.248, 7.563, 13.324], [6.965, 6.523, 7.164], [9.4, 10.431, 9.901], [4.845, 4.747, 9.826], [1.195, 6.296, 9.878], [5.476, 10.496, 8.764], [8.19, 6.741, 9.61], [4.266, 1.364, 6.802], [8.49, 2.088, 7.172], [3.159, 6.142, 6.147], [2.283, 10.496, 5.831], [4.571, 10.178, 10.1], [9.96, 7.302, 11.583], [2.233, 2.151, 11.013], [5.321, 6.093, 10.589], [9.384, 10.019, 6.791], [2.674, 8.983, 6.345], [4.204, 9.258, 6.922], [2.622, 1.268, 6.815], [8.585, 3.684, 6.828], [8.774, 4.814, 8.008], [2.877, 6.382, 7.734], [1.865, 0.981, 9.984], [6.706, 0.15, 6.595], [2.934, 7.616, 5.463], [1.292, 8.655, 7.176], [8.328, 5.356, 12.062], [8.154, 0.487, 7.323], [1.854, 2.555, 6.236], [8.673, 10.346, 11.356], [3.228, 4.719, 9.687], [0.129, 3.136, 13.931], [5.287, 3.48, 10.699], [9.471, 7.399, 7.395], [3.566, 5.24, 15.433], [7.084, 4.106, 6.237], [7.18, 7.653, 11.795], [7.866, 0.717, 12.484], [5.095, 0.805, 11.1], [3.031, 6.594, 14.605], [10.009, 3.853, 5.982], [5.543, 4.683, 8.384], [3.189, 4.004, 14.509], [6.458, 8.317, 16.994], [8.452, 6.684, 11.215], [5.148, 5.451, 15.907], [2.561, 9.545, 15.41], [2.164, 1.002, 8.374], [5.595, 7.457, 11.377], [2.068, 5.464, 8.797], [3.026, 8.659, 16.704], [2.939, 10.212, 10.25], [4.71, 2.316, 13.03], [8.352, 6.4, 8.027], [6.032, 5.204, 6.911], [10.206, 9.215, 9.168], [9.441, 3.244, 22.893], [1.935, 10.105, 22.274], [4.693, 10.49, 17.898], [8.023, 9.85, 15.493], [8.23, 3.386, 14.868], [2.492, 5.02, 20.57], [3.377, 8.505, 22.722], [7.643, 4.737, 17.587], [7.793, 6.881, 19.088], [8.911, 8.644, 19.189], [10.019, 8.589, 24.537], [5.966, 3.591, 21.693], [1.965, 1.51, 24.199], [3.146, 1.469, 22.536], [6.584, 6.426, 17.123], [5.116, 5.698, 21.647], [4.756, 0.596, 14.157], [4.194, 3.287, 22.688], [8.752, 1.326, 22.688], [0.836, 0.0, 20.528], [2.481, 6.98, 18.669], [6.876, 4.661, 23.433], [6.094, 10.311, 21.584], [9.836, 8.18, 17.468], [9.832, 6.939, 22.651], [7.278, 7.652, 24.464], [6.003, 6.525, 23.512], [4.844, 1.289, 20.87], [9.946, 10.08, 22.397], [1.57, 3.461, 22.399], [2.046, 8.557, 24.352], [6.864, 2.114, 22.617], [4.442, 3.378, 17.515], [0.692, 6.831, 24.112], [1.789, 6.72, 22.414], [2.375, 10.204, 19.185], [6.154, 7.24, 20.518], [2.025, 3.357, 18.677], [1.958, 4.936, 24.422], [6.41, 10.408, 16.881], [7.968, 10.113, 18.194], [4.821, 7.4, 12.835], [8.596, 1.463, 19.084], [2.198, 1.698, 20.719], [8.785, 5.148, 22.653], [7.707, 8.807, 20.885], [0.908, 3.367, 20.409], [0.844, 5.172, 12.349], [1.305, 6.754, 20.335], [3.089, 5.081, 22.713], [0.577, 3.293, 24.093], [0.161, 8.47, 20.241], [8.448, 8.448, 23.059], [9.961, 1.328, 24.381], [3.638, 8.782, 18.774], [10.233, 5.062, 20.937], [7.708, 4.35, 20.757], [7.445, 10.242, 23.056], [3.665, 4.922, 18.747], [9.982, 5.119, 24.434], [9.783, 3.235, 18.769], [5.462, 8.296, 22.275], [7.497, 6.724, 22.055], [7.046, 1.848, 17.813], [4.007, 6.672, 23.774], [4.373, 10.429, 22.96], [7.679, 0.907, 20.654], [10.186, 0.169, 18.799], [8.854, 5.033, 19.219], [10.155, 1.72, 20.881], [5.358, 8.99, 19.88], [0.753, 10.178, 23.987], [0.186, 5.808, 18.601], [1.118, 7.103, 16.806], [0.125, 5.469, 15.719], [3.032, 0.598, 15.263], [9.328, 5.129, 13.99], [6.985, 8.364, 14.423], [6.369, 3.326, 16.358], [7.672, 6.516, 15.226], [10.031, 1.846, 16.082], [6.634, 10.356, 13.109], [2.01, 3.363, 12.794], [5.173, 6.375, 18.735], [9.883, 10.128, 16.515], [8.974, 1.103, 13.621], [2.999, 8.089, 20.776], [5.353, 9.448, 15.164], [4.78, 3.693, 19.94], [3.124, 9.081, 13.882], [2.653, 5.226, 16.799], [0.686, 3.792, 16.928], [3.966, 1.765, 18.979]]}, "structure_after_r2SCAN": {"cell_angstrom": [10.5, 10.5, 30.0], "elements": "O O Si Si Si O O O Si O O Si O O Si O Si O Si Si O O O O O Si O Si O O O O Si O Si Si O O Si O O O O Si O O O O O O Si O O Si O O O O O O Si O Si O Si Si O O O Si Si O O O O O O O Hf O O Hf O Hf O Hf Hf O Hf O Hf Hf O O Hf O O O Hf O O O O O O Hf O O Hf O O Hf O O Hf O Hf O Hf O Hf Hf Hf O Hf O Hf O O O Hf O O O O O O O O O Hf O O Hf O Ho O O Ho Ce Ho O O O Ho O Ho O O O O O O Ho Ce", "tags": "111000111001100110111010000111100000001000100111101011110011111010111000221111211121221112211211222122211221112111112111122122111212121122111112111111111111111111111", "positions_angstrom": [[5.014, 8.608, 10.453], [0.2, 0.902, 10.102], [0.885, 6.521, 11.428], [5.177, 0.056, 7.202], [10.236, 8.836, 7.587], [8.065, 0.122, 8.901], [5.933, 1.25, 15.358], [1.034, 9.088, 15.242], [5.635, 2.139, 11.597], [1.141, 4.42, 7.981], [4.697, 5.555, 6.021], [9.449, 2.186, 14.524], [7.256, 1.926, 11.672], [2.021, 5.082, 5.616], [1.091, 3.98, 6.415], [2.172, 7.327, 12.051], [3.251, 7.526, 13.236], [6.965, 6.523, 7.164], [9.407, 10.417, 9.886], [4.837, 4.67, 9.817], [1.167, 6.31, 9.832], [5.476, 10.496, 8.764], [8.174, 6.755, 9.587], [4.266, 1.364, 6.802], [8.49, 2.088, 7.172], [3.159, 6.142, 6.147], [2.283, 10.496, 5.831], [4.543, 10.11, 10.073], [9.938, 7.307, 11.546], [2.28, 2.067, 11.005], [5.342, 5.988, 10.599], [9.384, 10.019, 6.791], [2.674, 8.983, 6.345], [4.204, 9.258, 6.922], [2.622, 1.268, 6.815], [8.585, 3.684, 6.828], [8.774, 4.814, 8.008], [2.877, 6.382, 7.734], [1.864, 0.925, 9.974], [6.706, 0.15, 6.595], [2.934, 7.616, 5.463], [1.292, 8.655, 7.176], [8.331, 5.315, 11.982], [8.154, 0.487, 7.323], [1.854, 2.555, 6.236], [8.724, 10.192, 11.326], [3.212, 4.701, 9.695], [0.146, 3.038, 13.825], [5.274, 3.345, 10.6], [9.471, 7.399, 7.395], [3.623, 5.149, 15.234], [7.084, 4.106, 6.237], [7.163, 7.611, 11.739], [7.891, 0.599, 12.394], [4.994, 0.704, 11.154], [3.049, 6.558, 14.518], [10.009, 3.853, 5.982], [5.543, 4.683, 8.384], [3.26, 3.997, 14.204], [6.544, 8.144, 16.774], [8.446, 6.662, 11.18], [5.201, 5.337, 15.708], [2.606, 9.477, 15.288], [2.164, 1.002, 8.374], [5.591, 7.393, 11.307], [2.068, 5.464, 8.797], [3.086, 8.542, 16.532], [2.906, 10.116, 10.183], [4.959, 2.282, 13.041], [8.352, 6.4, 8.027], [6.032, 5.204, 6.911], [10.206, 9.215, 9.168], [9.547, 3.05, 22.66], [2.041, 9.91, 22.041], [4.783, 10.321, 17.726], [8.092, 9.688, 15.299], [8.256, 3.272, 14.734], [2.586, 4.836, 20.332], [3.484, 8.31, 22.49], [7.728, 4.551, 17.377], [7.886, 6.703, 18.853], [9.012, 8.472, 18.974], [10.125, 8.394, 24.304], [6.067, 3.391, 21.467], [2.072, 1.315, 23.966], [3.252, 1.274, 22.303], [6.671, 6.249, 16.952], [5.219, 5.503, 21.417], [4.8, 0.487, 14.01], [4.301, 3.092, 22.456], [8.858, 1.131, 22.455], [0.933, -0.189, 20.306], [2.56, 6.802, 18.432], [6.982, 4.466, 23.2], [6.195, 10.13, 21.362], [9.912, 8.005, 17.243], [9.938, 6.744, 22.419], [7.384, 7.457, 24.231], [6.109, 6.33, 23.279], [4.939, 1.114, 20.643], [10.052, 9.885, 22.164], [1.676, 3.266, 22.166], [2.152, 8.362, 24.12], [6.968, 1.912, 22.377], [4.514, 3.211, 17.292], [0.798, 6.636, 23.88], [1.895, 6.526, 22.181], [2.478, 10.011, 18.988], [6.246, 7.054, 20.306], [2.106, 3.17, 18.452], [2.064, 4.741, 24.189], [6.487, 10.257, 16.713], [8.081, 9.948, 17.969], [4.812, 7.346, 12.748], [8.696, 1.294, 18.861], [2.288, 1.516, 20.49], [8.891, 4.954, 22.421], [7.811, 8.618, 20.653], [0.995, 3.174, 20.193], [0.782, 5.152, 12.261], [1.399, 6.56, 20.109], [3.195, 4.887, 22.48], [0.684, 3.098, 23.86], [0.262, 8.272, 20.012], [8.554, 8.253, 22.826], [10.067, 1.133, 24.148], [3.738, 8.587, 18.578], [10.331, 4.892, 20.694], [7.811, 4.143, 20.518], [7.551, 10.047, 22.824], [3.747, 4.745, 18.526], [10.088, 4.924, 24.201], [9.874, 3.066, 18.559], [5.568, 8.102, 22.042], [7.601, 6.53, 21.817], [7.135, 1.691, 17.61], [4.113, 6.477, 23.541], [4.479, 10.234, 22.728], [7.787, 0.706, 20.415], [10.284, -0.024, 18.582], [8.938, 4.857, 18.999], [10.249, 1.535, 20.648], [5.471, 8.812, 19.656], [0.859, 9.983, 23.754], [0.289, 5.588, 18.334], [1.204, 6.964, 16.602], [0.196, 5.368, 15.523], [3.087, 0.524, 15.177], [9.318, 5.024, 13.91], [7.0, 8.215, 14.291], [6.415, 3.156, 16.182], [7.752, 6.363, 15.045], [10.06, 1.713, 15.962], [6.65, 10.253, 12.994], [1.928, 3.371, 12.673], [5.249, 6.211, 18.524], [9.931, 9.973, 16.336], [8.992, 1.005, 13.518], [3.115, 7.881, 20.546], [5.383, 9.318, 15.019], [4.862, 3.512, 19.704], [3.161, 9.058, 13.742], [2.705, 5.038, 16.584], [0.729, 3.71, 16.784], [4.008, 1.584, 18.761]]}, "notes_on_the_results": {"known_limit": "Where our DFT code holds a lanthanide's 4f shell in the core, it uses pslibrary's PAW files with an added f projector. That projector was set by agreement with VASP, so a repeat in VASP isn't wholly independent. "}, "run_times": ["melt and quench of 2 cells with the learned potential PET-MAD, 64 runs (165 atoms): 2,097 to 5,542 s each on 4 vCPUs (AMD EPYC, Intel Xeon).", "r²SCAN relaxation in our DFT code, 128 runs (165 atoms): 341 to 6,477 s each on 16 vCPUs (AMD EPYC, Intel Xeon).", "HSE06 single point in our DFT code, 4 runs (165 atoms): 601 to 777 s each on 16 vCPUs (AMD EPYC)."]}